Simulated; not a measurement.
{"formula": "GdScSb", "space_group": "P4/nmm", "property": "Mössbauer parameters", "of": {"nucleus": "155Gd"}, "method": {"name": "r²SCAN+rVV10", "program": "dft", "known_error": "In our tests its isomer shifts missed 17 measured ones by 0.02 mm/s on average, of a range of 0.7."}, "notes": ["The parameters are for atoms at rest. Velocities are for the γ ray of 86.5 keV. The coupling is eQVzz, for the ground level's tabulated quadrupole moment Q of +1270 mb (Stone, IAEA, INDC(NDS)-0833, 2021).", "The isomer shift is against a source in SmPd₃, from the density at the nucleus by a straight line that is fitted to the measured shifts of 17 sites. Thirteen of those sites are in closely related silicides, and none is in an oxide. In our tests on three metals, Vzz was 0.4 to 1.6 times the measured one.", "Spin–orbit coupling is left out, which can move the gradients at and beside Gd and Sb. In our tests it moved some heavy elements' by next to nothing, and Bi's in Bi₂Se₃ by over half.", "The gradients are those of the magnetic state, whose order, uneven filling of the orbitals or slight distortion can give a site a gradient or an asymmetry that the structure's symmetry forbids.", "A range runs over a site's atoms, which the magnetic state makes differ.", "The remaining notes are on the crystal's structure and ground state.", "r²SCAN+rVV10 can give a metal moments that are too large, or that the real one lacks, and can choose the wrong order."], "caution": "The crystal's structure or ground state is in some doubt; see the notes after the results.", "values": {"sites": {"Gd": {"isomer_shift_mm_per_s": 0.52, "quadrupole_coupling_mm_per_s": {"from": -3.91, "to": -3.67}, "Vzz_1e21_V_per_m2": {"from": -8.88, "to": -8.33}, "asymmetry": 0, "Vzz_axis": "along c (towards a neighbouring Sb)"}}}, "structure": {"origin_choice": 2, "cell": {"a": 4.328, "c": 8.3}, "sites": [["Gd", "2c", 0.25, 0.25, 0.3543], ["Sc", "2a", 0.75, 0.25, 0], ["Sb", "2c", 0.25, 0.25, 0.7441]], "relaxed_in": "r²SCAN+rVV10", "starting_structure": "a calculated one from the Open Quantum Materials Database"}, "ground_state": {"method": "r²SCAN+rVV10", "program": "dft", "energy_above_hull_meV_per_atom": 0, "magnetic_order": "ferrimagnetic"}, "notes_on_the_results": {"notes": ["No hyperfine field is given, since in our tests at Eu and Gd its contact part was 3 to 8 times the whole measured field.", "The remaining notes are on the crystal's structure and ground state.", "Learned potentials relaxed some other structures of this formula and put them higher, and DFT didn't calculate them, so one may still be lower."]}, "run_times": {"this_property": ["r²SCAN+rVV10 single point with electric field gradients, 2 runs (12 atoms, spin-polarised): 48 s (288 k-points) and 75 s (676 k-points) on 16 vCPUs (AMD EPYC)."]}}